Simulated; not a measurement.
{"formula": "Zn2SnO4", "space_group": "P4_122", "property": "vacancy", "of": {"defect": "Sn vacancy", "charge": 0}, "method": {"name": "r²SCAN supercell, relaxed in a fixed cell", "program": "dft", "known_error": "In 25 pure metals the vacancy's energy was 0.3 eV from the measured one on average and up to 1.1 eV off, and five vacancies other than O's in compounds with a gap were 0.2 to 1.1 eV too low; no alloy or metallic compound was checked, and of magnetic compounds only two oxides, whose O vacancies were 0.3 and 0.9 eV too high."}, "notes": ["Those differ slightly, which adds to the error of any difference between the runs, and can by itself fail a check.", "It is in a supercell of 112 atoms that repeats every 12.2 Å.", "In the compound the chemical potential of Sn is at most its element's, and wherever it is lower, the vacancy costs less by as much.", "Only the neutral defect was calculated, though in a crystal with a gap a charged one may cost less.", "The values leave out spin–orbit coupling.", "The remaining notes are on the crystal's structure and ground state.", "The gap of an oxide of Zn, Cd, In or tetravalent Sn in r²SCAN is often half the real one."], "structure": {"cell": {"a": 6.133, "c": 8.615}, "sites": [["Zn", "4a", 0, 0.2249, 0], ["Zn", "4c", 0.2538, 0.2538, 0.375], ["Sn", "4b", 0.5, 0.234, 0], ["O", "8d", 0.0102, 0.2554, 0.7561], ["O", "8d", 0.2574, 0.4776, 0.9901]], "relaxed_in": "r²SCAN", "starting_structure": "a calculated one from the Alexandria database"}, "values": {"formation_energy_with_its_atom_put_in_its_element_eV": 9.55, "the_same_with_no_atom_moved_eV": 11.76, "element_as": "grey Sn (space group Fd-3m)", "change_of_net_moment_muB": 2.0}, "ground_state": {"method": "r²SCAN", "program": "dft", "energy_above_hull_meV_per_atom": 8, "magnetic_order": "none"}, "notes_on_the_results": {"notes": ["Relaxing moves the nearest atoms: 6 O by between 0.47 Å inwards and 0.23 Å outwards. That counts only the distance from the site, and the whole move is up to 0.91 Å. The distances that shorten by 0.4 Å or more, to under 3.6 Å, are 1 O–O from 3.00 to 1.21 Å, 2 Zn–Zn from 3.71 to 3.18 Å, 6 O–Zn from 3.57 to 3.08 Å, 2 O–Zn from 3.88 to 3.25 Å and 2 O–O from 3.26 to 2.83 Å.", "The crystal's gap in r²SCAN is 2.01 eV, and the vacancy leaves 5.0 electrons in it, about 0.4 eV above the valence band, and 2.0 empty states in it, about 1.2 eV above the valence band. Further filled levels lie up to about 0.3 eV above the valence band.", "A learned potential (PET-OMat) gave DFT its first guess. It also pushed the atoms around this vacancy to look for other minima, and the lowest that it reached in that way led DFT to the form that counts. Such a search can miss a still lower one. Six further starting structures for DFT had a new bond or two between the vacancy's anions. Those gave no clearly lower form. Also relaxed: the same site from a starting structure with bonded anions, 0.36 eV higher (its largest move is O's 1.84 Å, its shortest new contact is O–O at 1.36 Å and its highest filled level lies about 0.6 eV above the valence band); the same site from its first guess, 1.16 eV higher (its largest move is O's 0.26 Å); the same site from a starting structure with bonded anions, 1.20 eV higher (its largest move is O's 0.80 Å and its shortest new contact is O–O at 1.49 Å); the same site from a starting structure with bonded anions, 1.27 eV higher; the same site from a starting structure with bonded anions, 2.21 eV higher; the same site from a starting structure with bonded anions, 3.64 eV higher; the same site from a starting structure with bonded anions, 4.54 eV higher."]}, "run_times": {"this_property": ["The learned potential PET-OMat, relaxations of a supercell with a vacancy (111 atoms, 1 defect position): 2.1 min on 16 vCPUs (AMD EPYC).", "r²SCAN relaxation in a fixed cell, 14 runs (2×2×2 k-mesh): from 59 s (112 atoms, 6 steps) to 4.2 min (111 atoms, spin-polarised, 8 steps) on 16 vCPUs (AMD EPYC), summing to 35 min.", "r²SCAN single point, 22 runs (111 atoms, spin-polarised): from 64 s to 13 min (both of those: 2×2×2 k-mesh) on 16 vCPUs (AMD EPYC), summing to 47 min.", "r²SCAN single point, 2 runs (28 atoms): 19 s (32 k-points) and 27 s (64 k-points) on 4 vCPUs (AMD EPYC).", "r²SCAN single point (111 atoms, 2×2×2 k-mesh, spin-polarised): 5.9 min on 16 vCPUs (AMD EPYC).", "Together these used 24 vCPU-hours.", "Its runs, timed or not, include those on the perfect crystal, but not any shared ones behind its element's energy."]}}